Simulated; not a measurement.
{"material": "amorphous Ti₅₃Ta₃₀Al₁₇ oxide", "family": "optical oxide films and glasses", "design": {"base": "Ti", "second": "Ta", "second_percent": 30, "third": "Al", "third_percent": 17, "fourth": null, "fourth_percent": 0}, "nominal_atomic_percent": {"Al": 5.55, "O": 67.37, "Ta": 9.79, "Ti": 17.29}, "method": "The learned potential PET-MAD-S 1.6 cooled 6 melts of about 102 atoms (starting temperature 3500 to 4400 K) at 77 to 98 K/ps, with its pressure corrected to DFT's, to 45% of their starting temperature, and then to 300 K in a few ps. r²SCAN+rVV10 then relaxed each glass's atoms and volume at 0 K. Springs kept the hot anions from pairing. So fast a quench leaves more disorder than a real glass has, and the composition may really crystallise or unmix. VASP then calculated the cells in r²SCAN+rVV10 at one k-point, without spin. A cell counts as relaxed if no force is over 0.15 eV/Å. A learned potential proposes how the ions follow a strain or a field, and directions in which it slides are pinned. That can leave one cell's modulus a fifth too high. The moduli are Voigt's averages, an upper bound. Neighbours are counted within 1.32 times the cation's usual distance to its three nearest anions, and their means are over the cations. The mean bond length averages each kind of bond's median. The formation energy is from the elements' crystals and molecules, whose runs had their own cutoff and k-meshes, with no correction. The electrons' responses are plain r²SCAN's. The spectrum is of independent electrons on a finer mesh, with the empty bands raised by HSE06's shift. Tauc's line is fitted where α is 30,000 to 200,000 per cm, and no gap is given where it ends well below the cells' lowest transitions. The index is at 633 nm, from ε∞ in a finite field, with that spectrum's dispersion.", "check_against_measurements": {"summary": "Against measurements on dense films and bulk glasses of oxides and oxynitrides, this method's mean error, and its root-mean-square error in a change, were: density 1% low and 5% (45 cases); Young's modulus 18% low and 21% (29 cases); index 1% high and 3% (34 cases); dielectric constant κ 3% low and 37% (76 cases); Tauc gap 13% low and 23% (31 cases, and 1 with no value). Over amorphous materials of all sorts, they were 1% high and 2% for 50 bond lengths, and 1% high and 13% for 53 coordination numbers. No formation energy or thermal conductivity was compared.", "properties": {"density": {"bar": "met", "least_change_taken_as_resolved": "12%"}, "Young's modulus": {"bar": "missed, with an error in a change of 21% (23% among films), against a bar of 11% and 64% for predicting no change", "least_change_taken_as_resolved": "26%"}, "refractive index": {"bar": "missed, with an error in a change of 4.1% among films, against a bar of 3.5% and 19% for predicting no change", "least_change_taken_as_resolved": "7%"}, "dielectric constant κ": {"bar": "missed, with an error in a change of 37% (45% among films), against a bar of 15% and 90% for predicting no change", "least_change_taken_as_resolved": "57%"}, "Tauc gap": {"bar": "missed, with an error in a change of 23%, against a bar of 9% and 39% for predicting no change", "least_change_taken_as_resolved": "26%"}, "mean bond length": {"bar": "missed, with an error in a change of 2.7% among films, against a bar of 2% and 22% for predicting no change", "least_change_taken_as_resolved": "4%"}, "mean coordination number": {"bar": "missed, with an error in a change of 13% (15% among films), against a bar of 10% and 69% for predicting no change", "least_change_taken_as_resolved": "17%"}}}, "density_g_per_cm3": {"mean": 5.247, "standard_error": 0.068, "cells": 6}, "youngs_modulus_gpa": {"mean": 110.977, "standard_error": 4.739, "cells": 6}, "refractive_index": {"mean": 2.182, "standard_error": 0.014, "cells": 4}, "static_dielectric_constant": {"mean": 21.266, "standard_error": 1.264, "cells": 4}, "tauc_gap_ev": {"mean": 4.234, "standard_error": 0.045, "cells": 4}, "mean_coordination": {"mean": 5.482, "standard_error": 0.061, "cells": 6}, "mean_bond_length_angstrom": {"mean": 1.93, "standard_error": 0.006, "cells": 6}, "formation_energy_ev_per_atom": {"mean": -3.184, "standard_error": 0.006, "cells": 6}, "reuss_lower_bound_on_youngs_modulus_gpa": 98.201, "neighbours": {"Al": {"O": {"number": 4.765, "median_distance_angstrom": 1.819}}, "O": {"Al": {"number": 0.394, "median_distance_angstrom": 1.819}, "Ta": {"number": 0.871, "median_distance_angstrom": 1.981}, "Ti": {"number": 1.389, "median_distance_angstrom": 1.929}}, "Ta": {"O": {"number": 5.967, "median_distance_angstrom": 1.981}}, "Ti": {"O": {"number": 5.438, "median_distance_angstrom": 1.929}}}, "spectrum": {"note": "Near and below the gap it includes the defect states that so fast a quench leaves.", "photon_energy_ev": [3.2, 3.7, 4.2, 4.7, 5.2, 5.7, 6.2, 6.7, 7.2], "epsilon_2": [0.0, 0.0, 0.033, 0.785, 3.096, 4.859, 5.395, 5.248, 5.143]}, "notes_on_the_results": {"remarks": ["HSE06's highest filled and lowest empty levels at Γ, which may be a defect's, lie 4.00, 4.16, 4.04, 4.27 eV apart in the cells. It puts the six levels on each side of the gap 1.19 eV further apart, on average, than r²SCAN does.", "Tauc's line is fitted to the cells' mean r²SCAN spectrum of independent electrons, raised by that much, where α is 30,000 to 200,000 cm⁻¹. α first reaches 10,000 cm⁻¹ at 4.35 eV and 100,000 cm⁻¹ at 4.85 eV.", "The cells' own indices are 2.151, 2.181, 2.219, 2.174, and those cells' mean density is 5.161 g/cm³."]}, "run_times": ["melt and quench on the learned potential PET-MAD-S 1.6 (with VASP's single points, to correct its pressure), 6 runs (98 to 104 atoms): 6,230 to 6,889 s each on 4 vCPUs (AMD EPYC).", "r²SCAN+rVV10 relaxation in VASP, 6 runs (98 to 104 atoms): 602 to 1,978 s each on 16 vCPUs (AMD EPYC, Intel Xeon).", "r²SCAN response to a field in VASP, 4 runs (98 to 104 atoms): 1,147 to 2,300 s each on 16 vCPUs (AMD EPYC, Intel Xeon).", "r²SCAN+rVV10 force constants in VASP, 4 runs (98 to 104 atoms): 665 to 764 s each on 16 vCPUs (AMD EPYC).", "r²SCAN+rVV10 elastic constants in VASP, 6 runs (98 to 104 atoms): 1,020 to 4,353 s each on 16 vCPUs (AMD EPYC, Intel Xeon).", "HSE06 levels in VASP, 4 runs (98 to 104 atoms): 202 to 397 s each on 16 vCPUs (AMD EPYC).", "r²SCAN optical spectrum in VASP, 4 runs (98 to 104 atoms): 655 to 1,087 s each on 16 vCPUs (AMD EPYC)."]}